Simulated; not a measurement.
{"formula": "KCaPuCl6", "space_group": "P-31c", "property": "electric field gradients and quadrupole couplings", "method": {"name": "r²SCAN+U (U = 1 eV on Pu)", "program": "dft", "known_error": "In our tests on 74 crystals, none a known magnet or with a U, 83 quadrupole couplings lay typically 10% from the measured ones, but small ones can be far off, and in four salts with nearly degenerate d orbitals Fe's Mössbauer splittings were mostly 1.6 to 3 times too large."}, "notes": ["The gradients are for atoms at rest. Vzz is the tensor's principal value of largest size. A coupling is the size of eQVzz/h, for the isotope's tabulated quadrupole moment Q (Stone, IAEA, INDC(NDS)-0833, 2021).", "Spin–orbit coupling is left out, which can move the gradients at and beside Pu. In our tests it moved some heavy elements' by next to nothing, and Bi's in Bi₂Se₃ by over half.", "The remaining notes are on the crystal's structure and ground state.", "With spin–orbit coupling a gap in r²SCAN+U is usually too narrow, so it needn't be nearer the real one than the gap without.", "r²SCAN+U can choose the wrong magnetic order, or give one to a crystal that really has none."], "caution": "The crystal's structure or ground state is in some doubt; see the notes after the results.", "values": {"sites": {"K": {"Vzz_1e21_V_per_m2": -0.08, "asymmetry": 0.57, "isotope": "39K", "quadrupole_coupling_size_MHz": 0.117, "highest_NQR_line_MHz": 0.061}, "Ca": {"Vzz_1e21_V_per_m2": 0.51, "asymmetry": 0.21, "isotope": "43Ca", "quadrupole_coupling_size_MHz": 0.503, "highest_NQR_line_MHz": 0.107}, "Pu": {"Vzz_1e21_V_per_m2": null}, "Cl": {"Vzz_1e21_V_per_m2": -3.61, "asymmetry": 0.7, "isotope": "35Cl", "quadrupole_coupling_size_MHz": 7.13, "highest_NQR_line_MHz": 3.84}}}, "structure": {"cell": {"a": 7.181, "c": 13.139}, "sites": [["K", "2b", 0, 0, 0], ["Ca", "2c", "1/3", "2/3", 0.25], ["Pu", "2d", "2/3", "1/3", 0.25], ["Cl", "12i", 0, 0.3643, 0.6356]], "relaxed_in": "r²SCAN+U (U = 1 eV on Pu)", "starting_structure": "a calculated one from the Alexandria database"}, "ground_state": {"method": "r²SCAN+U", "program": "dft", "energy_above_hull_meV_per_atom": 21, "magnetic_order": "ferromagnetic", "kind_of_order_is_decided_in_this_method": false}, "notes_on_the_results": {"notes": ["In 10²¹ V/m², Vzz comes out as +12.0 (asymmetry 0.26) at Pu. That isn't given as a value, since the f shell may be partly filled, and this calculation can't be relied on for which of its orbitals are filled.", "By Löwdin's projections, Cl's p orbital along the axis of Vzz holds 1.87 electrons, and the two across it 1.82 each on average. These counts move charge from anions to cations, so they compare only between sites with like neighbours, and to about 0.03 electron. In our tests an imbalance of under 0.2 electron followed the gradient poorly.", "The gradients are those of the magnetic state, whose order, uneven filling of the orbitals or slight distortion can give a site a gradient or an asymmetry that the structure's symmetry forbids. Where it makes a site's atoms differ, the largest is given. Vzz runs from −3.61 to −3.13 at Cl. An NQR line leaves out the hyperfine field of that order, which would split it.", "The remaining notes are on the crystal's structure and ground state.", "The ground state's moments on plutonium are the spins alone, without the orbital moments that spin–orbit coupling brings. The real moments on plutonium, and their order, may be quite different, or they may vanish.", "The magnetic order is undecided, since the lowest states are too close to rank with confidence. The spins lie 7.2 Å or more apart and hardly couple, so they would be paramagnetic at all but the lowest temperatures.", "An order of the f orbitals strains the crystal by up to 0.3% and shifts atoms by up to 0.02 Å, which is averaged out in the structure that is given.", "The electrons with a U may settle in several states, and this is the lowest that a search found in this cell."]}, "run_times": {"this_property": ["r²SCAN+U single point with electric field gradients (18 atoms, 60 k-points, spin-polarised): 87 s on 16 vCPUs (Intel Xeon).", "r²SCAN+U single point (18 atoms, 60 k-points, spin-polarised): 70 s on 16 vCPUs (Intel Xeon).", "Together these used 42 vCPU-minutes."]}}